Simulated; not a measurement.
{"formula": "Mg8IrSn2", "space_group": "Immm", "property": "Bader charges", "method": {"name": "r²SCAN, with Bader's analysis of the density", "program": "our DFT code", "known_error": "In our tests on over 100 crystals, our DFT code's and VASP's mean charges of an element differed by 0.01 e in the median, and by about 0.3 e at most, in perchlorates, where our DFT code's match a calculation with all the electrons."}, "notes": ["Sites are numbered by element in the order of the structure's list, and are given only where an element's atoms differ by 0.05 e or more.", "A Bader charge is not an oxidation state: in a salt it's usually smaller, and in an alloy it also counts how the atoms share the space.", "Our own script averages the atoms' charges, and gives any maximum of the density on a bond between two like atoms of a non-metal or metalloid to those atoms.", "Electrons between the atoms, as in an electride, count as an atom's unless the density has a maximum there.", "The values leave out spin–orbit coupling."], "structure": {"cell": {"a": 4.711, "b": 6.898, "c": 14.314}, "sites": [["Mg", "4g", 0, 0.2252, 0], ["Mg", "4i", 0, 0, 0.174], ["Mg", "8l", 0, 0.2428, 0.3663], ["Ir", "2b", 0, 0.5, 0.5], ["Sn", "4j", 0.5, 0, 0.3205]], "relaxed_in": "r²SCAN", "starting_structure": "a calculated one from the Alexandria database"}, "values": {"mean_charges_e": {"Mg": 1.47, "Ir": -5.74, "Sn": -3.0}, "charges_of_unlike_sites_e": {"Mg1": 1.49, "Mg2": 1.44, "Mg3": 1.47}, "mean_basin_volumes_Å3": {"Mg": 7.6, "Ir": 63.5, "Sn": 54.1}}, "ground_state": {"method": "r²SCAN", "program": "our DFT code", "energy_above_hull_meV_per_atom": 52, "magnetic_order": "none"}, "notes_on_the_results": {"notes": ["The remaining notes are on the crystal's structure and ground state.", "The crystal's relaxation began in space group C2/m with 11 atoms in the primitive cell, and ended within 0.03 Å of the higher symmetry of space group Immm."]}, "run_times": {"this_property": ["Our DFT code, r²SCAN single point with Bader charges (11 atoms, 432 k-points): 13 s on 16 vCPUs (AMD EPYC)."]}}